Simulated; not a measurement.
{"property": "how strain changes a hop's barrier", "host": "zircon-type HfSiO4", "formula": "HfSiO4", "defect": "an interstitial B", "symbol": "B_i", "method": "Plane-wave PAW DFT, in a supercell of 180 sites with one k-point away from Γ, Gaussian smearing of 0.01 eV and no symmetry, at 0 K and without vibrations, dispersion or spin–orbit coupling. The starts are the lowest form and the highest saddle of the lowest path for long-range travel that a search with elastic bands had found in r²SCAN, without strain and with an older build. r²SCAN relaxed the atoms to 0.005 eV/Å without strain, and to 0.01 at each strain of the series. The saddle, to twice those forces, came from a minimum-mode search that tested its curvature and order once but not its ends, and was mostly followed by relaxations across that mode and our own Newton steps along it. HSE06 and PBEsol each moved the atoms again, without strain. Each method has its own lattice and elastic constants, and its cutoff's middle is 570 eV in r²SCAN, 510 eV in HSE06 and 510 eV in PBEsol. Each relaxed cell was searched for lower electronic states. A strained one starts from the unstrained structure and magnetic order, so another form may come lower under strain. Dipoles come from the stress less the perfect supercell's, averaged over the defect's own symmetry. Charged formation energies have Kumagai and Oba's correction, with r²SCAN's static permittivity and its slope in the strain. Their dipoles take the band edge's own slope, in place of the program's estimated offset. A barrier is a plain difference of energies.", "known_error": "This kind missed its check against measurements. The main methods missed five measured migration volumes, all small, by 93% of their mean size on average. Only one was in a host with a gap, germanium, where r²SCAN has the right sign but over twice the size. No saddle's anisotropy was checked. A migration volume can depend on the supercell's size, mostly in oxides and Ge. In r²SCAN a larger supercell changed 13 of 77 migration volumes by over 10% and 0.5 Å³, with a median of 19% among those. Ten of them were among the 32 in oxides, and two among the five in Ge.", "definitions": "Strain and stress are positive in tension. The conventional cell's a lies along x and its b in the plane of x and y, and tensors are listed as xx, yy, zz, yz, xz and xy. The elastic dipole is minus the formation energy's slope in the strain, with the atoms' chemical potentials fixed. The relaxation volume is that energy's slope in the pressure, where 1 Å³ is 6.24 meV/GPa. It's the crystal's change of volume at a fixed number of sites. An atom's listed neighbours are only its nearest, and may leave out bonds that are over about a tenth longer. A charged defect's values depend on where its electrons go, and have the Fermi level tied to the valence band's top unless they name the conduction band. Where a strain splits either edge, dipoles and slopes take its mean. The barrier is the saddle's energy over the lowest form's, which needn't lie beside it, and leaves out the defect's formation. The migration dipole is the saddle's less the mean over the lowest form's orientations, and a positive migration volume means that pressure raises the barrier. Under biaxial strain the crystal is a film on the named plane with a free face, and under uniaxial stress a bar along the named direction with free sides, both by linear elasticity. Slopes are for the printed orientation under each equivalent plane or direction. The series takes at each sign the one that lowers the energy most, as if the defect could turn, and does so for the form and the saddle separately, so it gives the easiest copy of this hop, which needn't be enough for long-range travel. The barrier's slopes hold only while a strain splits the lowest form's orientations by less than kT.", "notes": ["This charge needn't be the stable one at a given Fermi level.", "Without strain, one such path runs only along one line, or any equivalent one, and the search found none as low that spreads further."], "host_crystal": {"space_group": "I4_1/amd", "a_b_c_Å": {"r²SCAN": [6.581, 6.581, 5.971], "HSE06": [6.591, 6.591, 5.958], "PBEsol": [6.582, 6.582, 5.965]}, "volume_per_atom_Å3": {"r²SCAN": 10.78, "HSE06": 10.78, "PBEsol": 10.77}, "bulk_modulus_GPa": {"r²SCAN": 235, "HSE06": 231, "PBEsol": 226}, "elastic_constants_in_r²SCAN_GPa": {"C11": 448, "C12": 69, "C13": 156, "C33": 501, "C44": 117, "C66": 53}, "band_gap_eV": {"r²SCAN": 5.99, "HSE06": 7.24, "PBEsol": 5.37}, "gap_under_pressure_meV_per_GPa": {"r²SCAN": 24.8, "HSE06": 24.6, "PBEsol": 22.8}}, "lowest_form": {"charge": 3, "net_spin_μB": 0, "structure_in_r²SCAN": {"point_group_within_0.1_Å": "2", "in_words": "One B lies between the sites, with 4 O at 1.47 to 1.50 Å. The host's other largest moves are O by 0.48 Å, O by 0.48 Å, O by 0.34 Å and O by 0.34 Å.", "nearest_atoms_Å": ["B 0.00 0.00 0.00", "O -0.16 1.37 0.52", "O 1.37 -0.16 -0.52", "O -1.17 -0.22 -0.92", "O -0.22 -1.17 0.92"]}, "Bader_charges_and_volumes_in_r²SCAN": "B +2.43 e and 1.2 Å³; the perfect host's Hf +2.81 e and 9.4 Å³; the perfect host's O -1.53 e and 13.1 Å³; the perfect host's Si +3.32 e and 2.8 Å³", "elastic_dipole_eV": {"r²SCAN": [6.7, 6.7, 11.2, -2.6, 2.6, 1.7], "HSE06": [6.5, 6.5, 11.9, -2.8, 2.8, 1.7], "PBEsol": [6.4, 6.4, 11.1, -2.2, 2.2, 1.6]}, "relaxation_volume_Å3": {"r²SCAN": 5.3, "HSE06": 5.3, "PBEsol": 5.3}, "relaxation_volume_with_the_Fermi_level_at_the_conduction_band_Å3": {"r²SCAN": 17.2, "HSE06": 17.2, "PBEsol": 16.2}}, "saddle": {"charge": 3, "net_spin_μB": 0, "structure_in_r²SCAN": {"point_group_within_0.1_Å": "1", "in_words": "One B lies between the sites, with 3 O at 1.39 to 1.41 Å. The host's other largest moves are O by 0.47 Å, O by 0.41 Å and O by 0.40 Å.", "nearest_atoms_Å": ["B 0.00 0.00 0.00", "O 0.54 -1.17 -0.52", "O 0.51 1.30 -0.13", "O -1.12 -0.20 0.84"]}, "Bader_charges_and_volumes_in_r²SCAN": "B +2.43 e and 1.3 Å³", "elastic_dipole_eV": {"r²SCAN": [10.7, 8.9, 11.8, 6.6, 2.5, -1.8], "HSE06": [10.8, 8.5, 12.5, 6.8, 2.6, -1.8], "PBEsol": [9.8, 8.2, 11.8, 5.6, 2.1, -1.6]}, "relaxation_volume_Å3": {"r²SCAN": 7.0, "HSE06": 7.1, "PBEsol": 6.8}, "relaxation_volume_with_the_Fermi_level_at_the_conduction_band_Å3": {"r²SCAN": 18.9, "HSE06": 18.9, "PBEsol": 17.8}}, "hop": {"largest_moves_between_its_ends": "B by (0.6, -0.2, 0.8) Å", "barrier_eV": {"r²SCAN": 0.54, "HSE06": 0.59, "PBEsol": 0.56}, "migration_dipole_eV": {"r²SCAN": [4.0, 2.1, 0.6, 6.6, 2.5, -1.8], "HSE06": [4.2, 2.0, 0.5, 6.8, 2.6, -1.8], "PBEsol": [3.5, 1.9, 0.6, 5.6, 2.1, -1.6]}, "migration_volume_Å3": {"r²SCAN": 1.7, "HSE06": 1.8, "PBEsol": 1.6}, "slopes_of_the_barrier": {"meV_per_%_of_biaxial_strain": {"(0 0 1)": {"r²SCAN": -58, "HSE06": -59, "PBEsol": -49}}, "meV_per_%_of_strain_under_uniaxial_stress": {"[1 0 0]": {"r²SCAN": -37, "HSE06": -40, "PBEsol": -32}, "[0 1 0]": {"r²SCAN": -17, "HSE06": -16, "PBEsol": -15}}}, "classical_rates_with_an_assumed_prefactor_of_1e13_per_s": {"at_400_°C": {"log10_of_hops_per_s": {"r²SCAN": 9.0, "HSE06": 8.6, "PBEsol": 8.8}, "factor_at_1_GPa_of_pressure": {"r²SCAN": 0.83, "HSE06": 0.83, "PBEsol": 0.85}, "range_of_the_methods_in_decades": 0.4}}}, "agreement_of_the_methods": "Each of the defect's volumes and slopes has 3 methods. Of the 8 that aren't close to zero, they agree on every sign, and their range is a median 9% of the largest size.", "series_in_r²SCAN": {"hydrostatic_pressure": {"volume_change_%": [-1.5, 0.0, 1.5], "pressure_GPa": [3.67, 0.0, -3.39], "lowest_form": {"mean_distance_from_B_to_its_4_nearest_O_Å": [1.484, 1.487, 1.491]}, "saddle": {"mean_distance_from_B_to_its_3_nearest_O_Å": [1.398, 1.4, 1.402]}, "barrier_eV": [0.572, 0.535, 0.497]}, "biaxial_strain_on_(0 0 1)": {"strain_%": [-2.0, -1.0, 0.0, 1.0, 2.0], "stress_GPa": [-9.27, -4.41, 0.0, 3.98, 7.53], "volume_change_per_unit_strain": 1.38, "lowest_form": {"mean_distance_from_B_to_its_4_nearest_O_Å": [1.479, 1.483, 1.487, 1.491, 1.495]}, "saddle": {"mean_distance_from_B_to_its_3_nearest_O_Å": [1.396, 1.399, 1.4, 1.403, 1.404]}, "barrier_eV": [0.653, 0.593, 0.535, 0.478, 0.422]}, "uniaxial_stress_along_[1 0 0]_unless_another_is_named": {"strain_%": [-1.0, 0.0, 1.0], "stress_GPa": [-4.13, 0.0, 3.83], "volume_change_per_unit_strain": 0.65, "lowest_form": {"mean_distance_from_B_to_its_4_nearest_O_Å": [1.485, 1.487, 1.489]}, "saddle": {"direction": ["[0 1 0]", null, "[1 0 0]"], "mean_distance_from_B_to_its_3_nearest_O_Å": [1.401, 1.4, 1.402]}, "barrier_eV": [0.554, 0.535, 0.496]}}, "run_times": ["r²SCAN relaxation and search for lower states of the perfect supercell, in the DFT code (180 atoms): 201 s on 16 vCPUs (AMD EPYC).", "r²SCAN relaxation and search for lower states, in the DFT code (181 atoms): 230 s on 16 vCPUs (AMD EPYC).", "r²SCAN relaxations and searches for lower states under strain of the perfect supercell, in the DFT code, 4 runs (180 atoms): 239 to 641 s each on 16 vCPUs (AMD EPYC).", "r²SCAN relaxations and searches for lower states under strain, in the DFT code (181 atoms): 1,102 s on 16 vCPUs (AMD EPYC).", "r²SCAN saddle search and search for lower states, in the DFT code (181 atoms): 692 s on 16 vCPUs (AMD EPYC).", "r²SCAN saddle searches and searches for lower states under strain, in the DFT code (181 atoms): 1,217 s on 16 vCPUs (AMD EPYC).", "HSE06 relaxation and search for lower states of the perfect supercell, in the DFT code (180 atoms): 38 s on one H200.", "HSE06 relaxation and search for lower states, in the DFT code (181 atoms): 49 s on one H200.", "HSE06 saddle search and search for lower states, in the DFT code (181 atoms): 56 s on one H200.", "PBEsol relaxation and search for lower states of the perfect supercell, in the DFT code (180 atoms): 111 s on 8 vCPUs (AMD EPYC).", "PBEsol relaxation and search for lower states, in the DFT code (181 atoms): 149 s on 8 vCPUs (AMD EPYC).", "PBEsol saddle search and search for lower states, in the DFT code (181 atoms): 289 s on 8 vCPUs (AMD EPYC)."]}